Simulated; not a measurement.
{"material": "amorphous Y₀.₇Zr₀.₃O₁.₆₅ on GaN", "family": "amorphous insulators on GaN and silicon carbide", "design": {"channel": "GaN", "host": "Y", "guest": "Zr", "share": 0.3, "nitrogen": 0}, "what": "one periodic stack of amorphous Y₀.₇Zr₀.₃O₁.₆₅ and GaN(0001), with two interfaces", "formula": "Ga120Y28Zr12H18N120O75", "method": "Quenched from the melt with the learned potential PET-MAD, and partly relaxed in r²SCAN with the channel's inner planes held. The barriers use this stack's line-up, HSE06 edges for the channel, and dielectric-dependent PBE0 edges for the vibrating glass. The channel is two mirrored halves, whose backs are capped with hydrogen and face each other across a gap.", "check_against_measurements": {"summary": "Barriers for holes were compared with 18 photoemission values from three groups, mostly of simple oxides on GaN. A change of insulator within one group's values was 0.63 eV off, against 1.03 eV for predicting no change, but among the metal oxides alone it was hardly better than predicting no change. Barriers for electrons failed the same check (1.6 eV off, no better than no change), and oxynitrides, the interface's own dipole and the other properties are unchecked.", "properties": {"barrier for holes": {"bar": "missed, with an error in a change of 0.63 eV, where 0.5 was allowed and predicting no change gives 1.03", "least_change_taken_as_resolved": "0.65 eV"}}, "failed": {"barrier for electrons": "an error in a change of 1.63 eV, against a bar of 0.50 and 1.60 for predicting no change"}}, "known_limit": "Against 12 measured cases on GaN and SiC, ten of this method's conduction edges were within about 0.8 eV, as often high as low. MgO's was about 3 eV too low, and that of an oxide of Al and Ti 1.5 eV too high. So a change in the barrier for electrons between insulators was no better than predicting none.", "caveats": ["By our own rule, a cell is partly crystallised if its cations' strongest Bragg peak is over half a perfect crystal's. Glassy ones have 0.15 to 0.4 of it, and some lie between.", "The hybrid's gaps of these glasses can miss those of real films by about 2 eV either way. Silica's is 9.9 eV against a measured 8.9 (Afanas'ev and Stesmans, 2000), and MgO's barriers on GaN are 2.3 eV for holes and 0.1 for electrons, against a measured 1.2 and 2.8 (Supardan and colleagues, 2019)."], "quench_ps": 13.8, "partly_crystallised": false, "strongest_bragg_peak_of_the_cations": 0.288, "barriers_ev": {"electrons": 2.385, "holes": 0.49}, "r2scan_gap_at_one_k_point_ev": 2.178, "largest_force_left_ev_angstrom": 0.069, "structure_from_learned_potential": {"lattice_angstrom": [[9.567, 5.524, 0.0], [-9.567, 5.524, 0.0], [0.0, 0.0, 47.808]], "sites_fractional": [["Ga", 0.0044, 0.5033, 0.587], ["Ga", 0.1723, 0.837, 0.588], ["Ga", 0.0046, 0.005, 0.5891], ["Ga", 0.1695, 0.3353, 0.5878], ["Ga", 0.3308, 0.6665, 0.5862], ["Ga", 0.3411, 0.1723, 0.5889], ["Ga", 0.5044, 0.5065, 0.589], ["Ga", 0.6704, 0.8392, 0.584], ["Ga", 0.5026, 0.998, 0.589], ["Ga", 0.6726, 0.3438, 0.5867], ["Ga", 0.8372, 0.6714, 0.5781], ["Ga", 0.8314, 0.1661, 0.5881], ["N", 0.1669, 0.6702, 0.5731], ["N", 0.3368, 0.0037, 0.5747], ["N", 0.1716, 0.1687, 0.5749], ["N", 0.3358, 0.5014, 0.5739], ["N", 0.499, 0.8331, 0.5729], ["N", 0.5032, 0.3399, 0.5741], ["N", 0.6687, 0.6687, 0.5725], ["N", 0.8408, 0.0056, 0.5732], ["N", 0.6677, 0.1714, 0.5744], ["N", 0.84, 0.5052, 0.5725], ["N", 0.0058, 0.8392, 0.574], ["N", 0.0011, 0.3345, 0.5744], ["Ga", 0.1666, 0.6671, 0.5325], ["Ga", 0.3347, 0.0012, 0.5335], ["Ga", 0.1679, 0.1673, 0.5335], ["Ga", 0.3335, 0.4998, 0.533], ["Ga", 0.4989, 0.8337, 0.5324], ["Ga", 0.4998, 0.3339, 0.5332], ["Ga", 0.6641, 0.6659, 0.5313], ["Ga", 0.8354, 0.0018, 0.5326], ["Ga", 0.6665, 0.1665, 0.5333], ["Ga", 0.8341, 0.4981, 0.5313], ["Ga", 0.0036, 0.8371, 0.5319], ["Ga", 0.0002, 0.3329, 0.5332], ["N", 0.0, 0.5, 0.5192], ["N", 0.1667, 0.8333, 0.5192], ["N", 0.0, 0.0, 0.5192], ["N", 0.1667, 0.3333, 0.5192], ["N", 0.3333, 0.6667, 0.5192], ["N", 0.3333, 0.1667, 0.5192], ["N", 0.5, 0.5, 0.5192], ["N", 0.6667, 0.8333, 0.5192], ["N", 0.5, 0.0, 0.5192], ["N", 0.6667, 0.3333, 0.5192], ["N", 0.8333, 0.6667, 0.5192], ["N", 0.8333, 0.1667, 0.5192], ["Ga", 0.0, 0.5, 0.4782], ["Ga", 0.1667, 0.8333, 0.4782], ["Ga", 0.0, 0.0, 0.4782], ["Ga", 0.1667, 0.3333, 0.4782], ["Ga", 0.3333, 0.6667, 0.4782], ["Ga", 0.3333, 0.1667, 0.4782], ["Ga", 0.5, 0.5, 0.4782], ["Ga", 0.6667, 0.8333, 0.4782], ["Ga", 0.5, 0.0, 0.4782], ["Ga", 0.6667, 0.3333, 0.4782], ["Ga", 0.8333, 0.6667, 0.4782], ["Ga", 0.8333, 0.1667, 0.4782], ["N", 0.1667, 0.6667, 0.4648], ["N", 0.3333, 1.0, 0.4648], ["N", 0.1667, 0.1667, 0.4648], ["N", 0.3333, 0.5, 0.4648], ["N", 0.5, 0.8333, 0.4648], ["N", 0.5, 0.3333, 0.4648], ["N", 0.6667, 0.6667, 0.4648], ["N", 0.8333, 1.0, 0.4648], ["N", 0.6667, 0.1667, 0.4648], ["N", 0.8333, 0.5, 0.4648], ["N", 0.0, 0.8333, 0.4648], ["N", 1.0, 0.3333, 0.4648], ["Ga", 0.1667, 0.6667, 0.4239], ["Ga", 0.3333, 1.0, 0.4239], ["Ga", 0.1667, 0.1667, 0.4239], ["Ga", 0.3333, 0.5, 0.4239], ["Ga", 0.5, 0.8333, 0.4239], ["Ga", 0.5, 0.3333, 0.4239], ["Ga", 0.6667, 0.6667, 0.4239], ["Ga", 0.8333, 1.0, 0.4239], ["Ga", 0.6667, 0.1667, 0.4239], ["Ga", 0.8333, 0.5, 0.4239], ["Ga", 0.0, 0.8333, 0.4239], ["Ga", 1.0, 0.3333, 0.4239], ["N", 0.0, 0.5, 0.4105], ["N", 0.1667, 0.8333, 0.4105], ["N", 0.0, 0.0, 0.4105], ["N", 0.1667, 0.3333, 0.4105], ["N", 0.3333, 0.6667, 0.4105], ["N", 0.3333, 0.1667, 0.4105], ["N", 0.5, 0.5, 0.4105], ["N", 0.6667, 0.8333, 0.4105], ["N", 0.5, 0.0, 0.4105], ["N", 0.6667, 0.3333, 0.4105], ["N", 0.8333, 0.6667, 0.4105], ["N", 0.8333, 0.1667, 0.4105], ["Ga", 0.0, 0.5, 0.3696], ["Ga", 0.1667, 0.8333, 0.3696], ["Ga", 0.0, 0.0, 0.3696], ["Ga", 0.1667, 0.3333, 0.3696], ["Ga", 0.3333, 0.6667, 0.3696], ["Ga", 0.3333, 0.1667, 0.3696], ["Ga", 0.5, 0.5, 0.3696], ["Ga", 0.6667, 0.8333, 0.3696], ["Ga", 0.5, 0.0, 0.3696], ["Ga", 0.6667, 0.3333, 0.3696], ["Ga", 0.8333, 0.6667, 0.3696], ["Ga", 0.8333, 0.1667, 0.3696], ["N", 0.1667, 0.6667, 0.3562], ["N", 0.3333, 1.0, 0.3562], ["N", 0.1667, 0.1667, 0.3562], ["N", 0.3333, 0.5, 0.3562], ["N", 0.5, 0.8333, 0.3562], ["N", 0.5, 0.3333, 0.3562], ["N", 0.6667, 0.6667, 0.3562], ["N", 0.8333, 1.0, 0.3562], ["N", 0.6667, 0.1667, 0.3562], ["N", 0.8333, 0.5, 0.3562], ["N", 0.0, 0.8333, 0.3562], ["N", 1.0, 0.3333, 0.3562], ["H", 0.3333, 1.0, 0.3349], ["H", 0.1667, 0.1667, 0.3349], ["H", 0.3333, 0.5, 0.3349], ["H", 0.5, 0.8333, 0.3349], ["H", 0.6667, 0.6667, 0.3349], ["H", 0.6667, 0.1667, 0.3349], ["H", 0.8333, 0.5, 0.3349], ["H", 0.0, 0.8333, 0.3349], ["H", 1.0, 0.3333, 0.3349], ["Ga", 0.001, 0.4977, 0.0078], ["Ga", 0.1636, 0.8326, 0.0012], ["Ga", 0.9971, 0.9934, 0.9966], ["Ga", 0.171, 0.3287, 0.9966], ["Ga", 0.3361, 0.6693, 0.9989], ["Ga", 0.3345, 0.1643, 0.0079], ["Ga", 0.5012, 0.5, 0.001], ["Ga", 0.6663, 0.8305, 0.997], ["Ga", 0.5046, 0.9976, 0.9999], ["Ga", 0.6696, 0.3276, 0.0005], ["Ga", 0.8332, 0.667, 0.9997], ["Ga", 0.8428, 0.1677, 0.999], ["N", 0.1683, 0.6667, 0.0137], ["N", 0.3365, 0.9979, 0.0142], ["N", 0.1647, 0.1611, 0.0129], ["N", 0.3316, 0.4981, 0.0124], ["N", 0.5017, 0.8312, 0.0135], ["N", 0.503, 0.3322, 0.0138], ["N", 0.6669, 0.6657, 0.0138], ["N", 0.8343, 0.9968, 0.012], ["N", 0.6718, 0.1636, 0.0136], ["N", 0.8331, 0.4979, 0.0139], ["N", 0.9986, 0.832, 0.0138], ["N", 0.0086, 0.334, 0.0138], ["Ga", 0.1691, 0.6682, 0.0551], ["Ga", 0.3343, 0.9983, 0.0554], ["Ga", 0.1635, 0.1656, 0.0544], ["Ga", 0.3323, 0.4996, 0.0535], ["Ga", 0.5013, 0.8329, 0.0539], ["Ga", 0.502, 0.3352, 0.0553], ["Ga", 0.667, 0.6679, 0.0541], ["Ga", 0.8329, 0.9985, 0.0531], ["Ga", 0.6676, 0.1657, 0.0541], ["Ga", 0.8319, 0.5005, 0.0551], ["Ga", 0.9992, 0.8338, 0.0541], ["Ga", 0.001, 0.3311, 0.0549], ["N", 0.0, 0.5, 0.0677], ["N", 0.1667, 0.8333, 0.0677], ["N", 0.0, 0.0, 0.0677], ["N", 0.1667, 0.3333, 0.0677], ["N", 0.3333, 0.6667, 0.0677], ["N", 0.3333, 0.1667, 0.0677], ["N", 0.5, 0.5, 0.0677], ["N", 0.6667, 0.8333, 0.0677], ["N", 0.5, 0.0, 0.0677], ["N", 0.6667, 0.3333, 0.0677], ["N", 0.8333, 0.6667, 0.0677], ["N", 0.8333, 0.1667, 0.0677], ["Ga", 0.0, 0.5, 0.1086], ["Ga", 0.1667, 0.8333, 0.1086], ["Ga", 0.0, 0.0, 0.1086], ["Ga", 0.1667, 0.3333, 0.1086], ["Ga", 0.3333, 0.6667, 0.1086], ["Ga", 0.3333, 0.1667, 0.1086], ["Ga", 0.5, 0.5, 0.1086], ["Ga", 0.6667, 0.8333, 0.1086], ["Ga", 0.5, 0.0, 0.1086], ["Ga", 0.6667, 0.3333, 0.1086], ["Ga", 0.8333, 0.6667, 0.1086], ["Ga", 0.8333, 0.1667, 0.1086], ["N", 0.1667, 0.6667, 0.122], ["N", 0.3333, 1.0, 0.122], ["N", 0.1667, 0.1667, 0.122], ["N", 0.3333, 0.5, 0.122], ["N", 0.5, 0.8333, 0.122], ["N", 0.5, 0.3333, 0.122], ["N", 0.6667, 0.6667, 0.122], ["N", 0.8333, 1.0, 0.122], ["N", 0.6667, 0.1667, 0.122], ["N", 0.8333, 0.5, 0.122], ["N", 0.0, 0.8333, 0.122], ["N", 1.0, 0.3333, 0.122], ["Ga", 0.1667, 0.6667, 0.163], ["Ga", 0.3333, 1.0, 0.163], ["Ga", 0.1667, 0.1667, 0.163], ["Ga", 0.3333, 0.5, 0.163], ["Ga", 0.5, 0.8333, 0.163], ["Ga", 0.5, 0.3333, 0.163], ["Ga", 0.6667, 0.6667, 0.163], ["Ga", 0.8333, 1.0, 0.163], ["Ga", 0.6667, 0.1667, 0.163], ["Ga", 0.8333, 0.5, 0.163], ["Ga", 0.0, 0.8333, 0.163], ["Ga", 1.0, 0.3333, 0.163], ["N", 0.0, 0.5, 0.1764], ["N", 0.1667, 0.8333, 0.1764], ["N", 0.0, 0.0, 0.1764], ["N", 0.1667, 0.3333, 0.1764], ["N", 0.3333, 0.6667, 0.1764], ["N", 0.3333, 0.1667, 0.1764], ["N", 0.5, 0.5, 0.1764], ["N", 0.6667, 0.8333, 0.1764], ["N", 0.5, 0.0, 0.1764], ["N", 0.6667, 0.3333, 0.1764], ["N", 0.8333, 0.6667, 0.1764], ["N", 0.8333, 0.1667, 0.1764], ["Ga", 0.0, 0.5, 0.2173], ["Ga", 0.1667, 0.8333, 0.2173], ["Ga", 0.0, 0.0, 0.2173], ["Ga", 0.1667, 0.3333, 0.2173], ["Ga", 0.3333, 0.6667, 0.2173], ["Ga", 0.3333, 0.1667, 0.2173], ["Ga", 0.5, 0.5, 0.2173], ["Ga", 0.6667, 0.8333, 0.2173], ["Ga", 0.5, 0.0, 0.2173], ["Ga", 0.6667, 0.3333, 0.2173], ["Ga", 0.8333, 0.6667, 0.2173], ["Ga", 0.8333, 0.1667, 0.2173], ["N", 0.1667, 0.6667, 0.2307], ["N", 0.3333, 1.0, 0.2307], ["N", 0.1667, 0.1667, 0.2307], ["N", 0.3333, 0.5, 0.2307], ["N", 0.5, 0.8333, 0.2307], ["N", 0.5, 0.3333, 0.2307], ["N", 0.6667, 0.6667, 0.2307], ["N", 0.8333, 1.0, 0.2307], ["N", 0.6667, 0.1667, 0.2307], ["N", 0.8333, 0.5, 0.2307], ["N", 0.0, 0.8333, 0.2307], ["N", 1.0, 0.3333, 0.2307], ["H", 0.3333, 1.0, 0.252], ["H", 0.1667, 0.1667, 0.252], ["H", 0.3333, 0.5, 0.252], ["H", 0.5, 0.8333, 0.252], ["H", 0.6667, 0.6667, 0.252], ["H", 0.6667, 0.1667, 0.252], ["H", 0.8333, 0.5, 0.252], ["H", 0.0, 0.8333, 0.252], ["H", 1.0, 0.3333, 0.252], ["O", 0.8012, 0.7986, 0.8047], ["O", 0.0265, 0.8102, 0.7694], ["O", 0.4361, 0.0672, 0.6826], ["O", 0.95, 0.4996, 0.796], ["O", 0.9979, 0.9775, 0.9586], ["Y", 0.427, 0.2656, 0.7767], ["O", 0.9815, 0.6415, 0.6729], ["O", 0.3397, 0.7735, 0.6784], ["O", 0.2541, 0.4791, 0.7389], ["O", 0.5806, 0.0779, 0.8989], ["O", 0.1693, 0.3322, 0.6268], ["O", 0.5104, 0.9956, 0.6268], ["Zr", 0.8563, 0.1012, 0.7199], ["Y", 0.9474, 0.7097, 0.8108], ["O", 0.1984, 0.514, 0.7934], ["Y", 0.1623, 0.1052, 0.9288], ["Y", 0.4478, 0.9219, 0.8269], ["O", 0.3078, 0.6599, 0.6247], ["O", 0.6492, 0.2875, 0.772], ["O", 0.7505, 0.5942, 0.7192], ["Zr", 0.2941, 0.6003, 0.7064], ["O", 0.219, 0.7313, 0.9091], ["O", 0.2235, 0.0952, 0.7591], ["Y", 0.9927, 0.003, 0.769], ["O", 0.4127, 0.9933, 0.7367], ["Zr", 0.4752, 0.6291, 0.9387], ["Y", 0.0472, 0.4454, 0.7569], ["O", 0.1732, 0.8408, 0.9638], ["O", 0.1434, 0.5027, 0.6767], ["Y", 0.3444, 0.3733, 0.653], ["O", 0.8676, 0.2866, 0.9086], ["O", 0.029, 0.9381, 0.899], ["O", 0.5045, 0.9964, 0.9617], ["O", 0.0284, 0.8718, 0.8449], ["O", 0.4978, 0.4922, 0.9626], ["Y", 0.8472, 0.8007, 0.9285], ["O", 0.1161, 0.6825, 0.8394], ["O", 0.174, 0.6767, 0.736], ["O", 0.404, 0.8263, 0.7852], ["O", 0.6758, 0.8435, 0.6215], ["O", 0.0115, 0.9934, 0.628], ["Zr", 0.0504, 0.0522, 0.8566], ["Y", 0.7746, 0.1778, 0.8703], ["Y", 0.2548, 0.8864, 0.7671], ["O", 0.5144, 0.5336, 0.6273], ["O", 0.7571, 0.7446, 0.6681], ["Y", 0.7476, 0.3398, 0.8143], ["O", 0.5053, 0.5051, 0.8586], ["O", 0.4388, 0.5715, 0.6831], ["O", 0.4788, 0.7567, 0.7281], ["O", 0.3624, 0.185, 0.6285], ["O", 0.3156, 0.0345, 0.9185], ["O", 0.0085, 0.5082, 0.6259], ["Y", 0.6648, 0.7351, 0.7082], ["O", 0.5756, 0.8074, 0.8276], ["Zr", 0.1556, 0.6689, 0.6507], ["Zr", 0.4919, 0.9431, 0.7024], ["Y", 0.8286, 0.9711, 0.6513], ["O", 0.1345, 0.9116, 0.6989], ["Zr", 0.4472, 0.1399, 0.8831], ["O", 0.8777, 0.2034, 0.9622], ["O", 0.4745, 0.4922, 0.7868], ["O", 0.6699, 0.3189, 0.9625], ["O", 0.4113, 0.0624, 0.7963], ["O", 0.6759, 0.1057, 0.724], ["O", 0.8535, 0.0313, 0.8597], ["O", 0.8228, 0.6549, 0.9622], ["O", 0.3177, 0.4968, 0.9122], ["Y", 0.1771, 0.0017, 0.6548], ["Y", 0.1283, 0.8045, 0.878], ["O", 0.1678, 0.8305, 0.6272], ["Zr", 0.0942, 0.4992, 0.8283], ["Y", 0.5995, 0.6221, 0.8202], ["Y", 0.3079, 0.116, 0.7148], ["O", 0.748, 0.537, 0.8284], ["O", 0.207, 0.4401, 0.8531], ["Y", 0.9984, 0.7015, 0.7181], ["O", 0.3428, 0.6896, 0.9604], ["O", 0.6674, 0.3623, 0.6817], ["Y", 0.6955, 0.1631, 0.9391], ["O", 0.1739, 0.2992, 0.9594], ["O", 0.1158, 0.2306, 0.8999], ["Zr", 0.7754, 0.9676, 0.8168], ["O", 0.6277, 0.6511, 0.9147], ["O", 0.0072, 0.0721, 0.8146], ["O", 0.6524, 0.8061, 0.9591], ["O", 0.9929, 0.2192, 0.7475], ["Y", 0.9981, 0.3256, 0.6498], ["O", 0.6406, 0.9074, 0.6824], ["O", 0.8916, 0.4565, 0.7304], ["Y", 0.6653, 0.4779, 0.9371], ["Y", 0.3895, 0.6268, 0.7704], ["Zr", 0.6899, 0.3917, 0.7235], ["Y", 0.6804, 0.4823, 0.8727], ["Y", 0.5562, 0.1858, 0.6463], ["O", 0.5171, 0.334, 0.9037], ["Y", 0.7692, 0.5566, 0.657], ["O", 0.8527, 0.9217, 0.7281], ["O", 0.8353, 0.6048, 0.9044], ["O", 0.2724, 0.1847, 0.8656], ["Zr", 0.3181, 0.8653, 0.9383], ["O", 0.4826, 0.3101, 0.7336], ["O", 0.9297, 0.1576, 0.6813], ["Y", 0.0767, 0.3615, 0.9263], ["O", 0.91, 0.3461, 0.8423], ["O", 0.7689, 0.0129, 0.7763], ["O", 0.2508, 0.1964, 0.6795], ["O", 0.6695, 0.0903, 0.8213], ["Y", 0.596, 0.0618, 0.7687], ["O", 0.8325, 0.1565, 0.6266], ["O", 0.6244, 0.2684, 0.8574], ["Y", 0.5006, 0.7333, 0.6477], ["O", 0.6922, 0.3854, 0.6244], ["O", 0.3386, 0.9574, 0.8615], ["Zr", 0.3156, 0.3893, 0.8766]]}, "structure_after_r2scan": {"lattice_angstrom": [[9.567, 5.524, 0.0], [-9.567, 5.524, 0.0], [0.0, 0.0, 47.808]], "sites_fractional": [["Ga", 0.0023, 0.5008, 0.586], ["Ga", 0.1704, 0.8352, 0.5876], ["Ga", 0.0012, 0.0025, 0.5889], ["Ga", 0.1665, 0.333, 0.5878], ["Ga", 0.3286, 0.6637, 0.5871], ["Ga", 0.3374, 0.1683, 0.5876], ["Ga", 0.5029, 0.4993, 0.5903], ["Ga", 0.6674, 0.8356, 0.5862], ["Ga", 0.5011, 0.0003, 0.5885], ["Ga", 0.6718, 0.3405, 0.5872], ["Ga", 0.8363, 0.6694, 0.5786], ["Ga", 0.831, 0.163, 0.5875], ["N", 0.166, 0.6683, 0.5729], ["N", 0.3349, 0.0003, 0.5737], ["N", 0.1683, 0.1667, 0.5744], ["N", 0.3365, 0.4998, 0.5747], ["N", 0.4977, 0.8322, 0.5737], ["N", 0.5028, 0.3365, 0.5738], ["N", 0.6662, 0.6658, 0.5737], ["N", 0.8361, 0.9997, 0.5732], ["N", 0.667, 0.1694, 0.5742], ["N", 0.8375, 0.5028, 0.5722], ["N", 0.004, 0.8376, 0.5736], ["N", 0.9994, 0.3323, 0.5736], ["Ga", 0.167, 0.6672, 0.5326], ["Ga", 0.3344, 0.0005, 0.5332], ["Ga", 0.1672, 0.167, 0.5335], ["Ga", 0.3338, 0.4998, 0.5336], ["Ga", 0.4989, 0.8336, 0.5331], ["Ga", 0.5, 0.3339, 0.5333], ["Ga", 0.6636, 0.6659, 0.5322], ["Ga", 0.8343, 0.0005, 0.5328], ["Ga", 0.6664, 0.1665, 0.5333], ["Ga", 0.8337, 0.498, 0.5314], ["Ga", 0.0033, 0.8368, 0.5321], ["Ga", 1.0, 0.3325, 0.533], ["N", 0.0, 0.5, 0.5192], ["N", 0.1667, 0.8333, 0.5192], ["N", 0.0, 0.0, 0.5192], ["N", 0.1667, 0.3333, 0.5192], ["N", 0.3333, 0.6667, 0.5192], ["N", 0.3333, 0.1667, 0.5192], ["N", 0.5, 0.5, 0.5192], ["N", 0.6667, 0.8333, 0.5192], ["N", 0.5, 0.0, 0.5192], ["N", 0.6667, 0.3333, 0.5192], ["N", 0.8333, 0.6667, 0.5192], ["N", 0.8333, 0.1667, 0.5192], ["Ga", 0.0, 0.5, 0.4782], ["Ga", 0.1667, 0.8333, 0.4782], ["Ga", 0.0, 0.0, 0.4782], ["Ga", 0.1667, 0.3333, 0.4782], ["Ga", 0.3333, 0.6667, 0.4782], ["Ga", 0.3333, 0.1667, 0.4782], ["Ga", 0.5, 0.5, 0.4782], ["Ga", 0.6667, 0.8333, 0.4782], ["Ga", 0.5, 0.0, 0.4782], ["Ga", 0.6667, 0.3333, 0.4782], ["Ga", 0.8333, 0.6667, 0.4782], ["Ga", 0.8333, 0.1667, 0.4782], ["N", 0.1667, 0.6667, 0.4648], ["N", 0.3333, 1.0, 0.4648], ["N", 0.1667, 0.1667, 0.4648], ["N", 0.3333, 0.5, 0.4648], ["N", 0.5, 0.8333, 0.4648], ["N", 0.5, 0.3333, 0.4648], ["N", 0.6667, 0.6667, 0.4648], ["N", 0.8333, 1.0, 0.4648], ["N", 0.6667, 0.1667, 0.4648], ["N", 0.8333, 0.5, 0.4648], ["N", 0.0, 0.8333, 0.4648], ["N", 1.0, 0.3333, 0.4648], ["Ga", 0.1667, 0.6667, 0.4239], ["Ga", 0.3333, 1.0, 0.4239], ["Ga", 0.1667, 0.1667, 0.4239], ["Ga", 0.3333, 0.5, 0.4239], ["Ga", 0.5, 0.8333, 0.4239], ["Ga", 0.5, 0.3333, 0.4239], ["Ga", 0.6667, 0.6667, 0.4239], ["Ga", 0.8333, 1.0, 0.4239], ["Ga", 0.6667, 0.1667, 0.4239], ["Ga", 0.8333, 0.5, 0.4239], ["Ga", 0.0, 0.8333, 0.4239], ["Ga", 1.0, 0.3333, 0.4239], ["N", 0.0, 0.5, 0.4105], ["N", 0.1667, 0.8333, 0.4105], ["N", 0.0, 0.0, 0.4105], ["N", 0.1667, 0.3333, 0.4105], ["N", 0.3333, 0.6667, 0.4105], ["N", 0.3333, 0.1667, 0.4105], ["N", 0.5, 0.5, 0.4105], ["N", 0.6667, 0.8333, 0.4105], ["N", 0.5, 0.0, 0.4105], ["N", 0.6667, 0.3333, 0.4105], ["N", 0.8333, 0.6667, 0.4105], ["N", 0.8333, 0.1667, 0.4105], ["Ga", 0.0, 0.5, 0.3696], ["Ga", 0.1667, 0.8333, 0.3696], ["Ga", 0.0, 0.0, 0.3696], ["Ga", 0.1667, 0.3333, 0.3696], ["Ga", 0.3333, 0.6667, 0.3696], ["Ga", 0.3333, 0.1667, 0.3696], ["Ga", 0.5, 0.5, 0.3696], ["Ga", 0.6667, 0.8333, 0.3696], ["Ga", 0.5, 0.0, 0.3696], ["Ga", 0.6667, 0.3333, 0.3696], ["Ga", 0.8333, 0.6667, 0.3696], ["Ga", 0.8333, 0.1667, 0.3696], ["N", 0.1667, 0.6667, 0.3562], ["N", 0.3333, 1.0, 0.3562], ["N", 0.1667, 0.1667, 0.3562], ["N", 0.3333, 0.5, 0.3562], ["N", 0.5, 0.8333, 0.3562], ["N", 0.5, 0.3333, 0.3562], ["N", 0.6667, 0.6667, 0.3562], ["N", 0.8333, 1.0, 0.3562], ["N", 0.6667, 0.1667, 0.3562], ["N", 0.8333, 0.5, 0.3562], ["N", 0.0, 0.8333, 0.3562], ["N", 1.0, 0.3333, 0.3562], ["H", 0.3333, 1.0, 0.3349], ["H", 0.1667, 0.1667, 0.3349], ["H", 0.3333, 0.5, 0.3349], ["H", 0.5, 0.8333, 0.3349], ["H", 0.6667, 0.6667, 0.3349], ["H", 0.6667, 0.1667, 0.3349], ["H", 0.8333, 0.5, 0.3349], ["H", 0.0, 0.8333, 0.3349], ["H", 1.0, 0.3333, 0.3349], ["Ga", 0.9993, 0.4989, 0.0075], ["Ga", 0.1607, 0.8331, 0.0009], ["Ga", 0.9945, 0.9945, 0.9965], ["Ga", 0.1682, 0.3302, 0.9964], ["Ga", 0.3331, 0.6711, 0.9981], ["Ga", 0.3328, 0.1651, 0.0071], ["Ga", 0.4986, 0.5011, 0.0007], ["Ga", 0.663, 0.8306, 0.9963], ["Ga", 0.5004, 0.9972, 0.9994], ["Ga", 0.6662, 0.3289, 0.0007], ["Ga", 0.8314, 0.6687, 0.9992], ["Ga", 0.839, 0.1691, 0.998], ["N", 0.1665, 0.6678, 0.0137], ["N", 0.3336, 0.9983, 0.014], ["N", 0.1632, 0.1626, 0.0125], ["N", 0.3293, 0.4999, 0.0122], ["N", 0.4996, 0.8322, 0.0131], ["N", 0.5003, 0.3337, 0.0139], ["N", 0.6647, 0.6668, 0.0135], ["N", 0.8313, 0.9987, 0.0115], ["N", 0.6685, 0.1641, 0.0132], ["N", 0.8316, 0.4995, 0.0136], ["N", 0.996, 0.8332, 0.0138], ["N", 0.0049, 0.3338, 0.0134], ["Ga", 0.1691, 0.6684, 0.0549], ["Ga", 0.3341, 0.9985, 0.055], ["Ga", 0.1635, 0.1657, 0.0541], ["Ga", 0.3321, 0.5001, 0.0532], ["Ga", 0.5011, 0.833, 0.0535], ["Ga", 0.5015, 0.3353, 0.0551], ["Ga", 0.6666, 0.6681, 0.0538], ["Ga", 0.8321, 0.9987, 0.0527], ["Ga", 0.6672, 0.1655, 0.0538], ["Ga", 0.8317, 0.5008, 0.0549], ["Ga", 0.9987, 0.8339, 0.054], ["Ga", 0.0005, 0.331, 0.0545], ["N", 0.0, 0.5, 0.0677], ["N", 0.1667, 0.8333, 0.0677], ["N", 0.0, 0.0, 0.0677], ["N", 0.1667, 0.3333, 0.0677], ["N", 0.3333, 0.6667, 0.0677], ["N", 0.3333, 0.1667, 0.0677], ["N", 0.5, 0.5, 0.0677], ["N", 0.6667, 0.8333, 0.0677], ["N", 0.5, 0.0, 0.0677], ["N", 0.6667, 0.3333, 0.0677], ["N", 0.8333, 0.6667, 0.0677], ["N", 0.8333, 0.1667, 0.0677], ["Ga", 0.0, 0.5, 0.1086], ["Ga", 0.1667, 0.8333, 0.1086], ["Ga", 0.0, 0.0, 0.1086], ["Ga", 0.1667, 0.3333, 0.1086], ["Ga", 0.3333, 0.6667, 0.1086], ["Ga", 0.3333, 0.1667, 0.1086], ["Ga", 0.5, 0.5, 0.1086], ["Ga", 0.6667, 0.8333, 0.1086], ["Ga", 0.5, 0.0, 0.1086], ["Ga", 0.6667, 0.3333, 0.1086], ["Ga", 0.8333, 0.6667, 0.1086], ["Ga", 0.8333, 0.1667, 0.1086], ["N", 0.1667, 0.6667, 0.122], ["N", 0.3333, 1.0, 0.122], ["N", 0.1667, 0.1667, 0.122], ["N", 0.3333, 0.5, 0.122], ["N", 0.5, 0.8333, 0.122], ["N", 0.5, 0.3333, 0.122], ["N", 0.6667, 0.6667, 0.122], ["N", 0.8333, 1.0, 0.122], ["N", 0.6667, 0.1667, 0.122], ["N", 0.8333, 0.5, 0.122], ["N", 0.0, 0.8333, 0.122], ["N", 1.0, 0.3333, 0.122], ["Ga", 0.1667, 0.6667, 0.163], ["Ga", 0.3333, 1.0, 0.163], ["Ga", 0.1667, 0.1667, 0.163], ["Ga", 0.3333, 0.5, 0.163], ["Ga", 0.5, 0.8333, 0.163], ["Ga", 0.5, 0.3333, 0.163], ["Ga", 0.6667, 0.6667, 0.163], ["Ga", 0.8333, 1.0, 0.163], ["Ga", 0.6667, 0.1667, 0.163], ["Ga", 0.8333, 0.5, 0.163], ["Ga", 0.0, 0.8333, 0.163], ["Ga", 1.0, 0.3333, 0.163], ["N", 0.0, 0.5, 0.1764], ["N", 0.1667, 0.8333, 0.1764], ["N", 0.0, 0.0, 0.1764], ["N", 0.1667, 0.3333, 0.1764], ["N", 0.3333, 0.6667, 0.1764], ["N", 0.3333, 0.1667, 0.1764], ["N", 0.5, 0.5, 0.1764], ["N", 0.6667, 0.8333, 0.1764], ["N", 0.5, 0.0, 0.1764], ["N", 0.6667, 0.3333, 0.1764], ["N", 0.8333, 0.6667, 0.1764], ["N", 0.8333, 0.1667, 0.1764], ["Ga", 0.0, 0.5, 0.2173], ["Ga", 0.1667, 0.8333, 0.2173], ["Ga", 0.0, 0.0, 0.2173], ["Ga", 0.1667, 0.3333, 0.2173], ["Ga", 0.3333, 0.6667, 0.2173], ["Ga", 0.3333, 0.1667, 0.2173], ["Ga", 0.5, 0.5, 0.2173], ["Ga", 0.6667, 0.8333, 0.2173], ["Ga", 0.5, 0.0, 0.2173], ["Ga", 0.6667, 0.3333, 0.2173], ["Ga", 0.8333, 0.6667, 0.2173], ["Ga", 0.8333, 0.1667, 0.2173], ["N", 0.1667, 0.6667, 0.2307], ["N", 0.3333, 1.0, 0.2307], ["N", 0.1667, 0.1667, 0.2307], ["N", 0.3333, 0.5, 0.2307], ["N", 0.5, 0.8333, 0.2307], ["N", 0.5, 0.3333, 0.2307], ["N", 0.6667, 0.6667, 0.2307], ["N", 0.8333, 1.0, 0.2307], ["N", 0.6667, 0.1667, 0.2307], ["N", 0.8333, 0.5, 0.2307], ["N", 0.0, 0.8333, 0.2307], ["N", 1.0, 0.3333, 0.2307], ["H", 0.3333, 1.0, 0.252], ["H", 0.1667, 0.1667, 0.252], ["H", 0.3333, 0.5, 0.252], ["H", 0.5, 0.8333, 0.252], ["H", 0.6667, 0.6667, 0.252], ["H", 0.6667, 0.1667, 0.252], ["H", 0.8333, 0.5, 0.252], ["H", 0.0, 0.8333, 0.252], ["H", 1.0, 0.3333, 0.252], ["O", 0.7642, 0.8089, 0.8052], ["O", 0.9959, 0.8289, 0.7707], ["O", 0.4024, 0.0715, 0.6819], ["O", 0.9141, 0.5104, 0.7954], ["O", 0.9865, 0.9818, 0.9586], ["Y", 0.3947, 0.286, 0.7759], ["O", 0.957, 0.64, 0.6706], ["O", 0.309, 0.7908, 0.6783], ["O", 0.2316, 0.4996, 0.7392], ["O", 0.5529, 0.0829, 0.8987], ["O", 0.1586, 0.3355, 0.6261], ["O", 0.5063, 0.0004, 0.627], ["Zr", 0.8223, 0.1123, 0.7194], ["Y", 0.9112, 0.7213, 0.811], ["O", 0.1669, 0.5351, 0.7928], ["Y", 0.1407, 0.1189, 0.928], ["Y", 0.4132, 0.9371, 0.8276], ["O", 0.3014, 0.6591, 0.6253], ["O", 0.6187, 0.306, 0.7709], ["O", 0.7216, 0.6059, 0.7221], ["Zr", 0.2712, 0.6214, 0.7069], ["O", 0.203, 0.7481, 0.9076], ["O", 0.1912, 0.1123, 0.7585], ["Y", 0.9591, 0.0175, 0.7692], ["O", 0.3797, 0.014, 0.7373], ["Zr", 0.4586, 0.6234, 0.9385], ["Y", 0.018, 0.4601, 0.7557], ["O", 0.1592, 0.8351, 0.9636], ["O", 0.1424, 0.5042, 0.6744], ["Y", 0.3317, 0.4218, 0.6557], ["O", 0.8401, 0.3024, 0.909], ["O", 0.0009, 0.95, 0.899], ["O", 0.4915, 0.9965, 0.9613], ["O", 0.9933, 0.882, 0.8454], ["O", 0.49, 0.4916, 0.9622], ["Y", 0.8295, 0.8072, 0.929], ["O", 0.079, 0.6933, 0.8393], ["O", 0.1409, 0.6844, 0.7321], ["O", 0.3692, 0.8488, 0.7851], ["O", 0.6625, 0.8359, 0.6238], ["O", 0.0014, 0.9897, 0.6274], ["Zr", 0.0144, 0.0604, 0.8574], ["Y", 0.7455, 0.193, 0.8702], ["Y", 0.2229, 0.9163, 0.7686], ["O", 0.5186, 0.506, 0.6289], ["O", 0.7546, 0.7572, 0.6717], ["Y", 0.7104, 0.3529, 0.8145], ["O", 0.4676, 0.5097, 0.8593], ["O", 0.4324, 0.614, 0.6833], ["O", 0.4501, 0.7799, 0.729], ["O", 0.3534, 0.1662, 0.6257], ["O", 0.2962, 0.0494, 0.9209], ["O", 0.0015, 0.5056, 0.6244], ["Y", 0.6387, 0.7461, 0.7086], ["O", 0.5362, 0.8175, 0.8262], ["Zr", 0.1301, 0.6654, 0.6503], ["Zr", 0.4634, 0.9592, 0.7054], ["Y", 0.8262, 0.9693, 0.6531], ["O", 0.1047, 0.9287, 0.6973], ["Zr", 0.4196, 0.1507, 0.884], ["O", 0.8637, 0.2112, 0.9609], ["O", 0.4431, 0.5104, 0.787], ["O", 0.6578, 0.3222, 0.9629], ["O", 0.3821, 0.087, 0.7968], ["O", 0.6438, 0.1236, 0.7247], ["O", 0.8187, 0.0419, 0.8599], ["O", 0.8177, 0.6596, 0.9618], ["O", 0.2939, 0.5013, 0.9129], ["Y", 0.1775, 0.0144, 0.6539], ["Y", 0.0846, 0.8042, 0.8788], ["O", 0.1604, 0.8312, 0.6263], ["Zr", 0.0573, 0.5121, 0.8274], ["Y", 0.5634, 0.6332, 0.8213], ["Y", 0.2774, 0.1348, 0.7138], ["O", 0.7115, 0.5483, 0.829], ["O", 0.1681, 0.447, 0.8519], ["Y", 0.9685, 0.7138, 0.715], ["O", 0.3341, 0.6908, 0.9598], ["O", 0.633, 0.3741, 0.6823], ["Y", 0.6742, 0.1656, 0.9384], ["O", 0.1586, 0.3017, 0.959], ["O", 0.0768, 0.2387, 0.8998], ["Zr", 0.7409, 0.9787, 0.8169], ["O", 0.6103, 0.6474, 0.9133], ["O", 0.9721, 0.0829, 0.8152], ["O", 0.6438, 0.8045, 0.9584], ["O", 0.9602, 0.2339, 0.7465], ["Y", 0.9832, 0.3228, 0.6492], ["O", 0.6227, 0.9339, 0.6841], ["O", 0.8631, 0.4646, 0.7282], ["Y", 0.6627, 0.4834, 0.9372], ["Y", 0.3615, 0.6501, 0.7716], ["Zr", 0.6607, 0.4037, 0.725], ["Y", 0.6501, 0.4992, 0.8739], ["Y", 0.5375, 0.1952, 0.6478], ["O", 0.5096, 0.3428, 0.9058], ["Y", 0.7306, 0.5561, 0.6557], ["O", 0.8224, 0.937, 0.7287], ["O", 0.8319, 0.6283, 0.9019], ["O", 0.2413, 0.1952, 0.8688], ["Zr", 0.3042, 0.8772, 0.9369], ["O", 0.4493, 0.3252, 0.733], ["O", 0.909, 0.1615, 0.6816], ["Y", 0.0444, 0.3639, 0.9282], ["O", 0.8736, 0.3588, 0.8417], ["O", 0.736, 0.0259, 0.7767], ["O", 0.2492, 0.2232, 0.6757], ["O", 0.6351, 0.1027, 0.821], ["Y", 0.5641, 0.0783, 0.7699], ["O", 0.8324, 0.1479, 0.6253], ["O", 0.5906, 0.2793, 0.8576], ["Y", 0.4849, 0.8062, 0.6478], ["O", 0.6946, 0.3796, 0.6248], ["O", 0.3038, 0.97, 0.8624], ["Zr", 0.2754, 0.3979, 0.8762]]}, "definitions": "The barrier for holes is the channel's valence edge less the insulator's, and that for electrons is the insulator's conduction edge less the channel's. By our own rule, the glass's valence edge passes over one filled level for every 20 anions, which in oxides usually puts it 0.2 to 0.7 eV under the highest, and with nitrogen can put it further. Its conduction edge passes over up to as many empty levels that are spread over fewer than ten atoms.", "run_times": ["r²SCAN and HSE06 on the channel's crystal (4 atoms): 11 s on 16 vCPUs (Intel Xeon).", "melt, quench and vibrations of the glass with PET-MAD, 6 runs (98 atoms): 1,967 to 2,085 s each on 4 vCPUs (AMD EPYC).", "r²SCAN relaxation of the glass in the DFT code, 6 runs (98 atoms): 103 to 769 s each on 16 vCPUs (AMD EPYC, Intel Xeon).", "levels of the glass in the DFT code, once with HSE06 and twice with dielectric-dependent PBE0, 6 runs (98 atoms): 238 to 758 s each on 16 vCPUs (AMD EPYC, Intel Xeon).", "melt and quench of the insulator on the channel with PET-MAD, 10 runs (283 atoms): 1,321 to 1,735 s each on 16 vCPUs (AMD EPYC).", "r²SCAN relaxation of the stack in the DFT code, 10 runs (373 atoms): 359 to 1,157 s each on 16 vCPUs (AMD EPYC, Intel Xeon)."]}